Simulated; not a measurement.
{"formula": "KZnSb", "space_group": "P6_3/mmc", "property": "orbital make-up of the electronic states", "method": {"name": "r²SCAN+rVV10, with Löwdin's projections of the states", "program": "our DFT code", "known_error": "In our tests on 61 crystals, our DFT code and VASP agreed within 0.05 eV on a centre and 1 point on a share nine times in ten, but another choice of orbitals often changes a share by 10 to 60% of itself, and typically moves a centre by 0.1 eV, or by 0.3 for an early metal's d and 0.7 for a metal's p."}, "notes": ["Our DFT code projects the states on free atoms' orbitals, made orthogonal by Löwdin's method, and our own script averages over energy, so counts and shares are approximate.", "A shell's centre is the mean energy of the middle 80% of its filled states, over all its element's atoms, and its marks are the means around their 10% and 90% points. Its count includes its share of the bonds, so a formally empty shell has one too.", "In our tests against measurement (in arXiv:1505.05245 and arXiv:2007.11150), r²SCAN put the d states of Zn and Cd 1.6 to 3.2 eV too high.", "Energies are from the valence-band top, and states are counted down to −17 eV. A shell may have gaps between its marks, so its centre is a mean and needn't be a level. Weight in a distant band can pull a mark far out, and the centre too.", "The shares of the highest filled and the lowest empty state are means over any states that are degenerate with them. Those within 0.3 eV can differ, since a flatter band nearby can outweigh that state.", "These states are calculated without spin–orbit coupling, which would split Sb 5p.", "The remaining notes are on the crystal's structure and ground state.", "Without spin–orbit coupling, a narrow gap in r²SCAN+rVV10 of a compound of Sb, Te, Hg or Tl can be too wide as well as too narrow.", "With spin–orbit coupling a gap in r²SCAN+rVV10 is usually too narrow, so it needn't be nearer the real one than the gap without."], "caution": "Some of these results are doubtful; see the notes after them.", "values": {"filled_shells": {"K 3p": {"electrons_per_atom": 6.0, "centre_eV": -14.56, "lower_mark_eV": -14.6, "upper_mark_eV": -14.5}, "Zn 3d": {"electrons_per_atom": 10.0, "centre_eV": -7.32, "lower_mark_eV": -7.4, "upper_mark_eV": -7.0}, "Sb 5s": {"electrons_per_atom": 1.8, "centre_eV": -9.08, "lower_mark_eV": -9.8, "upper_mark_eV": -5.2}, "Sb 5p": {"electrons_per_atom": 4.6, "centre_eV": -1.95, "lower_mark_eV": -4.7, "upper_mark_eV": -0.8}}, "shares_within_0.3_eV_of_the_valence_band_top_percent": {"Sb 5p": 87, "Zn 3d": 3, "the rest": 9}, "shares_within_0.3_eV_of_the_conduction_band_bottom_percent": {"Sb 5s": 5, "Sb 5p": 2, "the rest": 93}, "shares_of_the_highest_filled_state_percent": {"Sb 5p": 88, "Zn 3d": 3, "the rest": 9}, "shares_of_the_lowest_empty_state_percent": {"Sb 5s": 45, "the rest": 54}}, "structure": {"cell": {"a": 4.507, "c": 10.37}, "sites": [["K", "2a", 0, 0, 0], ["Zn", "2c", "1/3", "2/3", 0.25], ["Sb", "2d", "1/3", "2/3", 0.75]], "relaxed_in": "r²SCAN+rVV10", "starting_structure": "a measured one from the Crystallography Open Database"}, "ground_state": {"method": "r²SCAN+rVV10", "program": "our DFT code", "energy_above_hull_meV_per_atom": 0, "magnetic_order": "none"}, "notes_on_the_results": {"notes": ["The highest energy at which K 3p holds most of the states is −14.48 eV, and the next band begins 4.25 eV above that.", "The rest of the states lies in shells that aren't named, such as most elements' outer s, or in no orbital, as between the atoms. At the conduction-band bottom it is so large that the named shells are a poor description. Most metals' empty p shells aren't projected on, so their neighbours' counts and shares take in part of that weight."]}, "run_times": {"this_property": ["Our DFT code, r²SCAN+rVV10 single point with density of states (6 atoms, 147 k-points, 1,176-point k-mesh for the density of states): 9 s on 16 vCPUs (AMD EPYC)."]}}